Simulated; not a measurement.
{"formula": "Al2O3", "crystal": "Al2O3", "space_group": "R-3c", "property": "how much a point defect lowers the lattice thermal conductivity", "of": {"defect": "As on Al's site", "site": "12c (0, 0, 0.1482)", "charge": 2, "unpaired_electrons": 0, "guest's_distance_from_that_site_in_r²SCAN_Å": 0.06, "masses_amu": {"As": 74.9, "Al": 27.0}, "1e20_per_cm3_as_percent_of_the_atoms": 0.085}, "series": ["Defects on Al's site in Al2O3, at a charge of +2, as scatterers of heat", "As on Al's site in Al2O3, at each charge, as a scatterer of heat", "As on Al's site in different crystals, at a charge of +2, as a scatterer of heat"], "method": {"programs": "VASP 6.6.1 for the forces, phono3py 4.13 for three-phonon scattering and the Boltzmann equation, FourPhonon 1.3 for four-phonon scattering, and our own scripts for the sum over the three lowest branches, isotope scattering (by Tamura's formula), relaxations, force constants and T-matrix", "steps": ["The defect's spin and starting structure were taken from a separate search of ours in VASP, among several structures. By that search's energies in r²SCAN, set against HSE06's band edges, this is its stable charge for Fermi levels from 0 to 3.67 eV above the valence-band top, in a gap of 8.11 eV.", "It was relaxed in r²SCAN in supercells of 80 and 160 sites, and from r²SCAN's structure in HSE06 and in PBEsol in 80, each at that method's own lattice constants, in a uniform background charge. Its distances and stretching constants are given for the large supercell in r²SCAN, and for the small one in the other two.", "In each of those, force constants were calculated for the guest and its first neighbours, and for any far-moved or spin-bearing atoms and their neighbours, by moves of ±0.02 Å, with symmetry used for equivalent atoms. In r²SCAN's small supercell that was done for the nearest 11 atoms, out to about the second neighbours, and every method takes the outer ones' part from there. HSE06 and PBEsol take the change from the small supercell to the large one from r²SCAN. Further out, to about 8 Å, the change in the force constants comes from the defect's strain and the pure crystal's third-order constants.", "Each phonon's rate of scattering is the T-matrix's, which holds to all orders for one defect in an endless crystal (after Mingo and others, 2010). It's averaged over the defect's orientations, multiplied by the concentration, and added to the phonon's other rates. A rate that is given for a frequency is a weighted mean over the phonons within about 12% of it, each scaled to it as the fourth power (or within about 20% and as the square, for the pure crystal's). So near a sharp resonance it can be far from the rate at that very frequency. Mass and bonds interfere, so their separate parts don't add up to the whole. A resonance here is a frequency at which one scattering channel's phase shift rises through an odd multiple of π/2, where that channel scatters as strongly as it can. It may be sharp or very broad, and is counted only if the shift goes on by at least 0.1π before it falls back. The shifts are found with the crystal's spectrum smoothed over about 0.2% of its highest frequency, so a resonance that needs a sharper feature of that spectrum, such as a flat band's edge, isn't counted. In 200 tests on coarser grids of frequencies and wavevectors, 96% gave the same result within 3%. In the others the lowest resonance moved by up to 60%, or was found on only one grid.", "The pure crystal was relaxed in each method, at 0 K and with no thermal expansion. HSE06's was relaxed in r²SCAN with the hybrid's change in the forces and stress added, as found in a supercell of 80 atoms.", "Its harmonic force constants come from moving each atom by ±0.02 Å, in r²SCAN in a supercell of 160 atoms. HSE06's and PBEsol's are those, plus the method's own difference from r²SCAN in 80 atoms. Each supercell has one k-point, away from Γ, and a cutoff of 420 eV. The dipoles' long-range part has VASP's Born charges in PBEsol, and the electronic permittivity in r²SCAN from our DFT code. It's multiplied by 1.01 in HSE06 and 0.92 in PBEsol, as fitted to their distant force constants.", "Its third- and fourth-order constants were fitted to the forces in small, randomly shaken supercells, in r²SCAN and in PBEsol. HSE06 has no fit of its own. It takes r²SCAN's, with the third order multiplied by 0.99, the ratio of the two methods' cubic forces in one shaken supercell.", "The conductivity is the lattice's alone, with three-phonon, four-phonon and natural isotope scattering, and is a mean over directions unless one is named. Relaxation times were summed over a mesh of 2,535 wavevectors, except in the three lowest branches, which our own script summed over 6,000 distinct ones that crowd towards Γ. There the three- and four-phonon rates are interpolated, with the three-phonon ones near Γ calculated on meshes two and four times as fine. For longer waves than were calculated, both are taken to fall as the square of the frequency. What the full solution of the Boltzmann equation adds to the relaxation times' result was taken from a mesh of 441 wavevectors, and the tunnelling between branches was added."], "known_error": "This method missed our pass mark against measurements at 300 K. For 11 impurities that give few free carriers, r²SCAN's added thermal resistivity is typically off by a factor of 1.6, either way, where the mark was 1.5. The worst three are off by 2.5 to 3, and the conductivity itself typically by 22%. Of 21 pairs of their samples that differ clearly, 15 are in the right order. A twelfth impurity gave no result. No oxide is in that check. It's much worse for dopants that give free carriers. For five in Si, 3C-SiC and GaN, the measured added resistivity is typically four times r²SCAN's, and can be far more, probably because the carriers' own scattering is left out. So these values aren't those of a crystal with that many free carriers. The change in the force constants is cut off beyond the nearest atoms, in every method alike. Against r²SCAN's own forces for a frozen sound wave, on ten dopants, that put the bonds' part of the scattering off by about 10% in the middle of the acoustic band, and by a typical factor of 1.5 (2.7 at worst) at the lowest frequencies tested, either way. Against published calculations of 12 defects, r²SCAN's added resistivity is within 40% for nine. For three shallow dopants it's about two to four times smaller than theirs, which we haven't explained."}, "results": {"r²SCAN": {"mean_conductivity_at_300_K_without_free_carriers_W_per_m_K": {"pure": 38.8, "1e17 per cm³": 38.8, "1e18 per cm³": 38.7, "1e19 per cm³": 37.9, "1e20 per cm³": 32.2, "1e21 per cm³": 19.0}, "defects_per_cm3_that_lower_it_by": {"a tenth": 4.9e+19, "half": 9.2e+20}, "with_1e20_defects_per_cm3": {"fall_at_300_K_percent": 17, "added_thermal_resistivity_at_300_K_m_K_per_kW": 5.3, "conductivity_at_300_K_with_part_of_the_scattering_W_per_m_K": {"the change of mass alone": 33.3, "the change of the bonds alone": 35.9}, "other_conductivities_W_per_m_K": {"across c, at 300 K": {"pure": 38.9, "with_defects": 32.4}, "along c, at 300 K": {"pure": 38.7, "with_defects": 31.7}, "at 200 K": {"pure": 76.0, "with_defects": 55.9}, "at 400 K": {"pure": 26.5, "with_defects": 23.3}, "at 600 K": {"pure": 16.7, "with_defects": 15.5}, "with boundaries that limit free paths to 20 nm, at 300 K": {"pure": 13.3, "with_defects": 11.4}, "with boundaries that limit free paths to 100 nm, at 300 K": {"pure": 22.5, "with_defects": 18.2}, "with boundaries that limit free paths to 1000 nm, at 300 K": {"pure": 32.2, "with_defects": 26.0}}, "below_which_half_of_the_heat_is_carried_by_relaxation_times_at_300_K": {"frequency_THz": {"pure": 5.1}, "free_path_nm": {"pure": 53}}, "mean_scattering_rates_of_phonons_at_300_K_per_ns": {"2 THz": {"by_the_defects": 0.36, "by_their_mass_alone": 0.26, "by_their_bonds_alone": 0.11, "in_the_pure_crystal": 33}, "3 THz": {"by_the_defects": 2.3, "by_their_mass_alone": 1.8, "by_their_bonds_alone": 0.59, "in_the_pure_crystal": 75}, "4 THz": {"by_the_defects": 10, "by_their_mass_alone": 9.2, "by_their_bonds_alone": 2.1, "in_the_pure_crystal": 130}, "6 THz": {"by_the_defects": 150, "by_their_mass_alone": 160, "by_their_bonds_alone": 19, "in_the_pure_crystal": 260}, "8 THz": {"by_the_defects": 120, "by_their_mass_alone": 88, "by_their_bonds_alone": 64, "in_the_pure_crystal": 360}, "12 THz": {"by_the_defects": 130, "by_their_mass_alone": 40, "by_their_bonds_alone": 120, "in_the_pure_crystal": 350}}}, "lowest_resonance": {"frequency_THz": 11}, "the_guest's_neighbours": [{"to": "3 O", "distance_Å": 1.8, "stretching_constant_eV_per_Å2": 11.8}, {"to": "3 O", "distance_Å": 1.89, "stretching_constant_eV_per_Å2": 5.3}], "Al's_neighbours_in_the_pure_crystal": [{"to": "3 O", "distance_Å": 1.85, "stretching_constant_eV_per_Å2": 6.7}, {"to": "3 O", "distance_Å": 1.97, "stretching_constant_eV_per_Å2": 1.5}], "principal_stiffnesses_against_moving_that_atom_alone_eV_per_Å2": {"As": [37.0, 40.2, 40.2], "Al in the pure crystal": [20.3, 23.0, 23.0]}}, "HSE06": {"mean_conductivity_at_300_K_without_free_carriers_W_per_m_K": {"pure": 36.7, "1e17 per cm³": 36.7, "1e18 per cm³": 36.6, "1e19 per cm³": 35.9, "1e20 per cm³": 30.7, "1e21 per cm³": 18.3}, "defects_per_cm3_that_lower_it_by": {"a tenth": 5.3e+19, "half": 9.9e+20}, "with_1e20_defects_per_cm3": {"fall_at_300_K_percent": 16, "added_thermal_resistivity_at_300_K_m_K_per_kW": 5.3, "conductivity_at_300_K_with_part_of_the_scattering_W_per_m_K": {"the change of mass alone": 31.7, "the change of the bonds alone": 33.9}, "other_conductivities_W_per_m_K": {"across c, at 300 K": {"pure": 36.7, "with_defects": 30.9}, "along c, at 300 K": {"pure": 36.6, "with_defects": 30.3}, "at 200 K": {"pure": 71.3, "with_defects": 53.2}, "at 400 K": {"pure": 25.2, "with_defects": 22.2}, "at 600 K": {"pure": 15.9, "with_defects": 14.8}, "with boundaries that limit free paths to 20 nm, at 300 K": {"pure": 12.9, "with_defects": 11.1}, "with boundaries that limit free paths to 100 nm, at 300 K": {"pure": 21.5, "with_defects": 17.6}, "with boundaries that limit free paths to 1000 nm, at 300 K": {"pure": 30.5, "with_defects": 24.9}}, "below_which_half_of_the_heat_is_carried_by_relaxation_times_at_300_K": {"frequency_THz": {"pure": 5.1}, "free_path_nm": {"pure": 51}}, "mean_scattering_rates_of_phonons_at_300_K_per_ns": {"2 THz": {"by_the_defects": 0.38, "by_their_mass_alone": 0.27, "by_their_bonds_alone": 0.12, "in_the_pure_crystal": 35}, "3 THz": {"by_the_defects": 2.4, "by_their_mass_alone": 1.9, "by_their_bonds_alone": 0.66, "in_the_pure_crystal": 80}, "4 THz": {"by_the_defects": 11, "by_their_mass_alone": 9.8, "by_their_bonds_alone": 2.4, "in_the_pure_crystal": 140}, "6 THz": {"by_the_defects": 150, "by_their_mass_alone": 160, "by_their_bonds_alone": 23, "in_the_pure_crystal": 280}, "8 THz": {"by_the_defects": 120, "by_their_mass_alone": 84, "by_their_bonds_alone": 69, "in_the_pure_crystal": 380}, "12 THz": {"by_the_defects": 130, "by_their_mass_alone": 38, "by_their_bonds_alone": 120, "in_the_pure_crystal": 380}}}, "lowest_resonance": {"frequency_THz": 11}, "the_guest's_neighbours": [{"to": "3 O", "distance_Å": 1.8, "stretching_constant_eV_per_Å2": 12.4}, {"to": "3 O", "distance_Å": 1.88, "stretching_constant_eV_per_Å2": 5.9}], "Al's_neighbours_in_the_pure_crystal": [{"to": "3 O", "distance_Å": 1.85, "stretching_constant_eV_per_Å2": 6.4}, {"to": "3 O", "distance_Å": 1.97, "stretching_constant_eV_per_Å2": 1.4}], "principal_stiffnesses_against_moving_that_atom_alone_eV_per_Å2": {"As": [38.8, 42.0, 42.0], "Al in the pure crystal": [19.9, 22.7, 22.7]}}, "PBEsol": {"mean_conductivity_at_300_K_without_free_carriers_W_per_m_K": {"pure": 35.9, "1e17 per cm³": 35.9, "1e18 per cm³": 35.8, "1e19 per cm³": 35.1, "1e20 per cm³": 30.0, "1e21 per cm³": 17.8}, "defects_per_cm3_that_lower_it_by": {"a tenth": 5.2e+19, "half": 9.7e+20}, "with_1e20_defects_per_cm3": {"fall_at_300_K_percent": 16, "added_thermal_resistivity_at_300_K_m_K_per_kW": 5.5, "conductivity_at_300_K_with_part_of_the_scattering_W_per_m_K": {"the change of mass alone": 30.9, "the change of the bonds alone": 33.4}, "other_conductivities_W_per_m_K": {"across c, at 300 K": {"pure": 36.1, "with_defects": 30.3}, "along c, at 300 K": {"pure": 35.5, "with_defects": 29.3}, "at 200 K": {"pure": 69.5, "with_defects": 51.8}, "at 400 K": {"pure": 24.7, "with_defects": 21.8}, "at 600 K": {"pure": 15.6, "with_defects": 14.4}, "with boundaries that limit free paths to 20 nm, at 300 K": {"pure": 12.7, "with_defects": 11.0}, "with boundaries that limit free paths to 100 nm, at 300 K": {"pure": 21.2, "with_defects": 17.3}, "with boundaries that limit free paths to 1000 nm, at 300 K": {"pure": 29.9, "with_defects": 24.4}}, "below_which_half_of_the_heat_is_carried_by_relaxation_times_at_300_K": {"frequency_THz": {"pure": 5.0}, "free_path_nm": {"pure": 49}}, "mean_scattering_rates_of_phonons_at_300_K_per_ns": {"2 THz": {"by_the_defects": 0.4, "by_their_mass_alone": 0.3, "by_their_bonds_alone": 0.11, "in_the_pure_crystal": 36}, "3 THz": {"by_the_defects": 2.6, "by_their_mass_alone": 2.1, "by_their_bonds_alone": 0.6, "in_the_pure_crystal": 81}, "4 THz": {"by_the_defects": 13, "by_their_mass_alone": 11, "by_their_bonds_alone": 2.1, "in_the_pure_crystal": 140}, "6 THz": {"by_the_defects": 150, "by_their_mass_alone": 150, "by_their_bonds_alone": 22, "in_the_pure_crystal": 280}, "8 THz": {"by_the_defects": 110, "by_their_mass_alone": 77, "by_their_bonds_alone": 65, "in_the_pure_crystal": 360}, "12 THz": {"by_the_defects": 130, "by_their_mass_alone": 36, "by_their_bonds_alone": 120, "in_the_pure_crystal": 380}}}, "lowest_resonance": {"frequency_THz": 10}, "the_guest's_neighbours": [{"to": "3 O", "distance_Å": 1.82, "stretching_constant_eV_per_Å2": 10.9}, {"to": "3 O", "distance_Å": 1.9, "stretching_constant_eV_per_Å2": 5.2}], "Al's_neighbours_in_the_pure_crystal": [{"to": "3 O", "distance_Å": 1.86, "stretching_constant_eV_per_Å2": 6.4}, {"to": "3 O", "distance_Å": 1.97, "stretching_constant_eV_per_Å2": 1.6}], "principal_stiffnesses_against_moving_that_atom_alone_eV_per_Å2": {"As": [34.7, 37.7, 37.7], "Al in the pure crystal": [19.0, 21.7, 21.7]}}}, "agreement": "At 300 K, 1e20 of these defects per cm³ lower the mean conductivity by 17% in r²SCAN, 16% in HSE06 and 16% in PBEsol. So the methods agree closely on the added resistivity, whose largest value is 1.03 times the smallest. Beside that of the Al that it replaces, the guest's mean stiffness is 78% higher in r²SCAN, 88% higher in HSE06 and 76% higher in PBEsol. In every method the change of mass alone scatters more than that of the bonds. The lowest resonance is at 11 THz in r²SCAN, 11 THz in HSE06 and 10 THz in PBEsol.", "structure": {"host": {"cell_in_Å": {"r²SCAN": {"a": 4.754, "c": 12.98}, "HSE06": {"a": 4.751, "c": 12.973}, "PBEsol": {"a": 4.773, "c": 13.008}}, "sites_in_r²SCAN": [["Al", "12c", 0.0, 0.0, 0.1482], ["O", "18e", 0.3063, 0.0, 0.25]], "starting_structure": "a measured one from the Crystallography Open Database"}, "the_guest's_place_in_r²SCAN_as_fractions_of_the_cell": [0.0, 0.0, 0.153], "nearby_atoms_in_r²SCAN_in_Å_from_the_guest_with_x_along_a_and_y_in_the_plane_of_a_and_b": [["As", 0.0, 0.0, 0.0], ["O", 0.86, 1.34, -0.85], ["O", -1.59, 0.07, -0.85], ["O", 0.73, -1.41, -0.85], ["O", 1.43, 0.02, 1.24], ["O", -0.73, 1.22, 1.24], ["O", -0.69, -1.25, 1.24], ["Al", 0.0, 0.0, 2.72], ["Al", -2.45, 1.41, 0.42], ["Al", 0.0, -2.82, 0.42], ["Al", 2.44, 1.41, 0.42]]}, "notes": {"on all the methods": ["These values are for this defect alone, spread at random, with no clusters or precipitates. The higher concentrations may be far more than the crystal can dissolve.", "A charged defect comes with free carriers or with other defects that balance its charge, and their own scattering is left out, as is any heat that carriers conduct. For a shallow dopant, the free carriers can scatter more than the dopant does.", "The charge's pull on the ions is included only within the supercell. In 16 tests in r²SCAN, carrying it on to 11 Å by Coulomb's law typically raised the added resistivity by about 10% (from −4 to +21%), so it's probably a little low here, unless other charges screen that pull. The rates at the lowest frequencies typically rose by half, and at most nearly threefold, while some others fell. In 56 more tests it moved the lowest resonance by over 10% in about a tenth, and at most by a factor of two.", "Spin–orbit coupling is left out.", "In r²SCAN, the added resistivity at 1e20 per cm³ changes by 0.31% without the finest mesh of wavevectors, by relaxation times, and by 4.4% if the second neighbours' own force constants come from the strain alone.", "One of the pure crystal's shear moduli can be found from its long waves in two ways, which elasticity requires to agree. As speeds of sound, they differ by 7% in r²SCAN, probably from errors in the supercell's most distant force constants. ", "The pure crystal's own force constants and scattering rates were calculated once beforehand, in 304 core-hours, which the runs below leave out.", "VASP prints its BRMIX warning once in a charged cell's first, rough run, since that starts from neutral atoms' density. That one is harmless."]}, "run_times": ["r²SCAN relaxation in VASP, 2 runs (80 to 160 atoms): 229 to 878 s each on 16 vCPUs (AMD EPYC, Intel Xeon).", "r²SCAN force constants in VASP, 3 runs (80 to 160 atoms): 901 to 1,904 s each on 16 vCPUs (AMD EPYC, Intel Xeon).", "the change in the force constants, and the supercell's stability, 4 runs: 2 to 3 s each on 4 vCPUs (AMD EPYC).", "the T-matrix, and the Boltzmann equation in phono3py, 3 runs: 206 to 327 s each on 16 vCPUs (AMD EPYC, Intel Xeon).", "the scattering's phase shifts, for any resonances, 3 runs: 51 to 72 s each on 16 vCPUs (AMD EPYC).", "HSE06 relaxation in VASP (80 atoms): 859 s on 16 vCPUs (AMD EPYC).", "HSE06 force constants in VASP (80 atoms): 4,009 s on 16 vCPUs (AMD EPYC).", "PBEsol relaxation in VASP (80 atoms): 110 s on 16 vCPUs (AMD EPYC).", "PBEsol force constants in VASP (80 atoms): 502 s on 16 vCPUs (AMD EPYC)."]}